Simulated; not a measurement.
{"formula": "Ba2Sr3Ga5Sn", "space_group": "P-6m2", "property": "Mössbauer parameters", "of": {"nucleus": "119Sn"}, "method": {"name": "r²SCAN", "program": "dft", "known_error": "In our tests its isomer shifts missed 27 measured ones by 0.12 mm/s on average, and its splittings were typically a quarter off, and too large for tin(II)."}, "notes": ["The parameters are for atoms at rest. Velocities are for the γ ray of 23.87 keV. The splitting has the sign of eQVzz, for the excited level's tabulated quadrupole moment Q of −132 mb (Stone, IAEA, INDC(NDS)-0833, 2021).", "The isomer shift is against CaSnO₃ or SnO₂, from the density at the nucleus by a straight line that is fitted to the measured shifts of 27 sites. How well it ranks similar crystals hasn't been tested.", "Spin–orbit coupling is left out, which can move the gradients at and beside Sn. In our tests it moved some heavy elements' by next to nothing, and Bi's in Bi₂Se₃ by over half."], "structure": {"cell": {"a": 5.852, "c": 10.718}, "sites": [["Ba", "2g", 0, 0, 0.2011], ["Sr", "1c", "1/3", "2/3", 0], ["Sr", "2i", "2/3", "1/3", 0.3316], ["Ga", "2h", "1/3", "2/3", 0.3195], ["Ga", "3k", 0.1551, 0.8449, 0.5], ["Sn", "1e", "2/3", "1/3", 0]], "relaxed_in": "r²SCAN", "starting_structure": "a calculated one from the Open Quantum Materials Database"}, "values": {"sites": {"Sn": {"isomer_shift_mm_per_s": 1.85, "quadrupole_splitting_mm_per_s": -0.34, "Vzz_1e21_V_per_m2": 4.09, "asymmetry": 0, "Vzz_axis": "along c (towards a neighbouring Sr)"}}}, "ground_state": {"method": "r²SCAN", "program": "dft", "energy_above_hull_meV_per_atom": 36, "magnetic_order": "none"}, "notes_on_the_results": {"notes": ["At Sn, a coarser mesh of k-points changes the quadrupole splitting by 0.02 mm/s.", "By Löwdin's projections, Sn's valence shell holds 1.35 s and 3.24 p electrons, of which the p orbital along the axis of Vzz holds 1.03 electrons, and the two across it 1.10 each on average. These counts move charge from anions to cations, so they compare only between sites with like neighbours, and to about 0.03 electron. In our tests an imbalance of under 0.2 electron followed the gradient poorly. In a few test crystals an s electron was worth about +3.6 mm/s of shift, and a p electron −0.4."]}, "run_times": {"this_property": ["r²SCAN single point with electric field gradients (11 atoms, 726 k-points): 14 s on 16 vCPUs (AMD EPYC).", "r²SCAN single point with electric field gradients (11 atoms, 405 k-points): 27 s on 4 vCPUs (AMD EPYC).", "r²SCAN single point (11 atoms, 405 k-points): 44 s on 4 vCPUs (AMD EPYC).", "Together these used 8.5 vCPU-minutes."]}}